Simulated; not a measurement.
{"formula": "CsRb3Cl4", "space_group": "Cmmm", "property": "relaxed structure and formation energy", "method": {"name": "r²SCAN+rVV10", "program": "dft"}, "notes": ["A learned potential took the relaxation's first steps, and DFT finished it. No distortion of lower symmetry was looked for, except any that an order of spins or orbitals brings, so the crystal may be unstable against one.", "The hull is built from a list of measured and predicted phases of these elements, in the same method. Most of those were relaxed by a learned potential and then loosely by DFT, which in a few left the potential's cell as it was.", "A label such as Rb1 counts that element's sites, in the structure's order.", "The formation energy is relative to bcc Cs, bcc Rb and Cl₂ molecules.", "The gap of a halide in r²SCAN+rVV10 is typically 25 to 35% too narrow, by our tests."], "structure": {"cell": {"a": 9.416, "b": 13.294, "c": 4.691}, "sites": [["Cs", "2a", 0, 0, 0], ["Rb", "2b", 0.5, 0, 0], ["Rb", "4f", 0.25, 0.25, 0.5], ["Cl", "4h", 0.2613, 0, 0.5], ["Cl", "4i", 0, 0.2554, 0]], "relaxed_in": "r²SCAN+rVV10", "before_relaxation": {"source": "a calculated one from the Alexandria database", "space_group": "Cmmm", "cell": {"a": 9.611, "b": 13.57, "c": 4.805}, "sites": [["Cs", "2a", 0, 0, 0], ["Rb", "2b", 0.5, 0, 0], ["Rb", "4f", 0.25, 0.25, 0.5], ["Cl", "4h", 0.2599, 0, 0.5], ["Cl", "4i", 0, 0.2542, 0]]}}, "values": {"formation_energy_eV_per_atom": -2.277, "energy_above_hull_meV_per_atom": 19, "cohesive_energy_eV_per_atom": 3.34, "band_gap_eV": 5.45, "gap_is_direct": true, "least_direct_gap_eV": 5.45, "density_g_per_cm3": 3.0, "volume_Å3_per_atom": 36.7, "magnetic_order": "none", "dimensions_of_bonding": 3, "is_polar": false, "nearest_neighbours_Å": {"Rb–Cl": 3.25, "Cs–Cl": 3.4}, "neighbours": {"Cs": "6 Cl at 3.40 Å [CsCl₆ octahedron]", "Rb1": "6 Cl at 3.25 Å [RbCl₆ octahedron]", "Rb2": "6 Cl (4 at 3.32 and 2 at 3.33 Å) [RbCl₆ octahedron]", "Cl1": "4 Rb (2 at 3.25 and 2 at 3.33 Å) and 2 Cs at 3.40 Å", "Cl2": "5 Rb (1 at 3.25 and 4 at 3.32 Å) and 1 Cs at 3.40 Å"}, "lowest_mixture_of_other_formulas": [{"formula": "RbCl", "space_group": "Pm-3m", "share_of_atoms": 0.75, "formation_energy_eV_per_atom": -2.282, "structure_is_from": "the Materials Project"}, {"formula": "CsCl", "space_group": "Pm-3m", "share_of_atoms": 0.25, "formation_energy_eV_per_atom": -2.341, "structure_is_from": "the Materials Project"}], "energy_above_that_mixture_meV_per_atom": 19}, "notes_on_the_results": {"notes": ["The RbCl in the mixture lies 5 meV per atom below its usual form, which is in space group Fm-3m (COD 9009736).", "Learned potentials relaxed some other structures of this formula and put them higher, and DFT didn't calculate them. The nearest is in space group Cmcm, and is estimated to lie about 105 meV per atom higher.", "The relaxed crystal is itself among the listed phases, one from Alexandria.", "No moments survive from a start with parallel spins.", "The band gap is direct, at Γ."], "on_the_method": {"known_error": "On compounds with a large volume per atom in our tests, it missed measured formation enthalpies by 0.06 eV per atom and volumes by 1.7% on average. Its competing phases and elements may have used any of our builds. Put on one zero, their energies agreed within 0.13 meV per atom in nine of ten, but about one magnetic run in fifty ended in another state."}}, "run_times": {"relaxation_and_ground_state": ["The learned potential PET-MAD, first guess at the structure, which DFT may not use (8 atoms): 12 s on 4 vCPUs (AMD EPYC).", "r²SCAN+rVV10 single point (8 atoms, 32 k-points, spin-polarised): 12 s on 4 vCPUs (Intel Xeon).", "r²SCAN+rVV10 relaxation (8 atoms, 32 k-points, 5 steps): 9 s on 4 vCPUs (Intel Xeon).", "r²SCAN+rVV10 relaxation (8 atoms, 120 k-points, 2 steps): 6 s on 16 vCPUs (Intel Xeon).", "r²SCAN+rVV10 single point with band energies (8 atoms, 32 k-points, bands at 79 k-points): 5 s on 16 vCPUs (Intel Xeon).", "r²SCAN+rVV10 single point with band energies (8 atoms, 32 k-points, bands at 17 k-points): 7 s on 4 vCPUs (AMD EPYC).", "Together these used 5.6 vCPU-minutes."]}}